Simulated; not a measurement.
{"formula": "SnO", "space_group": "P4/nmm", "property": "relaxed structure and ground state", "method": {"name": "BEEF-vdW", "program": "VASP 6.6.1", "in_general": "The crystal is relaxed with density functional theory in VASP, a plane-wave PAW code, using BEEF-vdW, a nonlocal van der Waals functional that was trained on molecules, solids and surfaces, with spin. DFT starts from a learned potential's guess (PET-MAD or PET-OMat) where that lies near the starting structure, and from the starting structure too where the guess goes far. A few collinear magnetic orders are tried wherever a moment survives, and the relaxation keeps the starting symmetry unless such an order lowers it. All this is at 0 K, for perfectly ordered crystals, without zero-point energy, spin–orbit coupling or a Hubbard U. VASP gives the energies, forces and stresses, and our own optimiser moves the atoms and the cell, with the stress corrected for the finite cutoff."}, "values": {"volume_Å3_per_atom": 19.92, "density_g_per_cm3": 5.61, "formation_energy_eV_per_atom": -1.309, "band_gap_eV": 0.91, "least_direct_gap_eV": 1.97, "magnetic_order": "none"}, "structure": {"origin_choice": 2, "cell": {"a": 3.892, "c": 5.26}, "sites": [["Sn", "2c", 0.25, 0.25, 0.2212], ["O", "2a", 0.75, 0.25, 0]], "relaxed_in": "BEEF-vdW", "starting_structure": "a measured one from the Crystallography Open Database", "before_relaxation": {"space_group": "P4/nmm", "origin_choice": 2, "cell": {"a": 3.799, "c": 4.841}, "sites": [["Sn", "2c", 0.25, 0.25, 0.2369], ["O", "2a", 0.75, 0.25, 0]]}}, "measured": ["Measured at an unlisted temperature: a = 3.799 Å and c = 4.841 Å (Izumi, Journal of Solid State Chemistry, 1981; COD 1100021). The relaxed volume is 14.0% larger. In the measured cell, the relaxed fractional coordinates put every atom within 0.08 Å of its measured place."], "notes_on_the_results": {"notes": ["Relaxed SnO: space group P4/nmm, 4 atoms in the primitive cell, 19.92 Å³ per atom, 5.61 g/cm³", "Neighbours: Sn has 4 O at 2.27 Å [SnO₄, all to one side, with angles of 75 and 118°]. O has 4 Sn at 2.27 Å. The shortest Sn–Sn distance is 3.60 Å.", "The strongest bonds, judged by their lengths, form layers, and the shortest contact between those is Sn–Sn at 4.02 Å.", "Formation energy: −1.309 eV per atom, from grey Sn (space group Fd-3m) and O₂ molecules.", "Magnetism: no moments survive from a start with parallel spins.", "Band gap (BEEF-vdW): 0.91 eV, indirect, from Γ to M. The least direct gap is 1.97 eV, at Γ."]}, "run_times": {"this_calculation": ["VASP, BEEF-vdW single point (4 atoms, 64 k-points, spin-polarised, light settings): 19 s on 16 vCPUs (Intel Xeon).", "The learned potential PET-OMat, finite-difference Hessian to precondition DFT's relaxation, 2 runs (4 atoms): 9 to 12 s each on 4 vCPUs (AMD EPYC).", "VASP, BEEF-vdW relaxation, 2 runs (4 atoms, 3 steps): 40 s (108 k-points) and 80 s (256 k-points) on 16 vCPUs.", "VASP, BEEF-vdW single point with band energies (4 atoms, 256 k-points, bands at 163 k-points): 47 s on 16 vCPUs (Intel Xeon).", "Together these used 51 vCPU-minutes."]}}